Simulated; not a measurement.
{"formula": "MgIn8Ga6", "space_group": "R-3", "property": "relaxed structure and formation energy", "method": {"name": "r²SCAN", "program": "dft", "known_error": "On alloys and other crystals with few anions or none in our tests, it missed measured formation enthalpies by 0.05 eV per atom and volumes by 1.5% on average. Its competing phases and elements may have used any of our builds. Put on one zero, their energies agreed within 0.13 meV per atom in nine of ten, but about one magnetic run in fifty ended in another state."}, "notes": ["The hull is built from a list of measured and predicted phases of these elements, in the same method. Most of those were relaxed by a learned potential and then loosely by DFT, which in a few left the potential's cell as it was.", "The states at the Fermi level are averaged over about 0.1 eV.", "A label such as In1 counts that element's sites, in the structure's order.", "The formation energy is relative to hcp Mg, tetragonal In and α-Ga.", "Our list of phases has no other structure of this formula, so none was compared."], "caution": "Some of these results are doubtful; see the notes after them.", "structure": {"cell": {"a": 7.559, "c": 21.914}, "sites": [["Mg", "3a", 0, 0, 0], ["In", "6c", 0, 0, 0.3335], ["In", "18f", -0.0019, 0.3342, 0.2084], ["Ga", "18f", 0.0002, 0.6647, 0.9301]], "relaxed_in": "r²SCAN", "before_relaxation": {"source": "a calculated one from the Alexandria database", "space_group": "R-3", "cell": {"a": 8.443, "c": 18.365}, "sites": [["Mg", "3a", 0, 0, 0], ["In", "6c", 0, 0, 0.3326], ["In", "18f", 0, 0.3335, 0.2223], ["Ga", "18f", 0.0002, 0.6704, 0.938]]}}, "values": {"formation_energy_eV_per_atom": 0.051, "energy_above_hull_meV_per_atom": 93, "cohesive_energy_eV_per_atom": 2.48, "band_gap_eV": 0.0, "states_at_fermi_level_per_eV_per_atom": 0.41, "unenhanced_sommerfeld_coefficient_mJ_per_K2_per_mol_of_atoms": 0.97, "density_g_per_cm3": 6.25, "volume_Å3_per_atom": 24.1, "magnetic_order": "none", "dimensions_of_bonding": 3, "is_polar": false, "nearest_neighbours_Å": {"In–Ga": 2.79, "Mg–Ga": 2.96}, "neighbours": {"Mg": "6 Ga at 2.96 Å [octahedron, angles 84 to 96°]", "In1": "6 Ga at 2.94 Å [octahedron, angles 84 to 95°]", "In2": "4 Ga (1 at 2.79, 2 at 2.80 and 1 at 3.04 Å) and 3 In (1 at 3.11 and 2 at 3.12 Å)", "Ga": "6 In at 2.79 to 3.04 Å and 1 Mg at 2.96 Å"}, "shortest_distances_of_other_pairs_Å": {"Mg–In": 3.71, "Ga–Ga": 3.95}, "lowest_mixture_of_other_formulas": [{"formula": "In", "space_group": "Cmce", "share_of_atoms": 0.533, "formation_energy_eV_per_atom": -0.019, "lies_below_the_elements_reference": true, "structure_is_by_analogy": true}, {"formula": "Mg2Ga5", "space_group": "I4/mmm", "share_of_atoms": 0.233, "formation_energy_eV_per_atom": -0.137, "structure_is_from": "the Materials Project"}, {"formula": "Ga", "share_of_atoms": 0.233}], "energy_above_that_mixture_meV_per_atom": 93}, "notes_on_the_results": {"notes": ["DFT reaches this structure both by itself and after a learned potential has taken the relaxation's first steps. No distortion of lower symmetry was looked for, except any that an order of spins or orbitals brings, so the crystal may be unstable against one.", "The crystal's relaxation moved far from the starting structure.", "No moments survive from a start with parallel spins."]}, "run_times": {"relaxation_and_ground_state": ["The learned potential PET-MAD, first guess at the structure, which DFT may not use (15 atoms): 8 s on 4 vCPUs (AMD EPYC).", "r²SCAN single point, 3 runs (15 atoms): from 17 s (100 k-points, light settings) to 21 s (3×3×3 k-mesh, spin-polarised) on 4 vCPUs (Intel Xeon), summing to 59 s.", "r²SCAN single point, 2 runs (15 atoms): 11 s (320 k-points) and 26 s (100 k-points, spin-polarised, light settings) on 16 vCPUs (Intel Xeon).", "r²SCAN relaxation, 5 runs (15 atoms): from 5 s (50 k-points, 2 steps) to 25 s (5×5×5 k-mesh, 9 steps) on 16 vCPUs (Intel Xeon), summing to 62 s.", "r²SCAN single point with band energies (15 atoms, 162 k-points, bands at 138 k-points): 25 s on 16 vCPUs (Intel Xeon).", "Together these used 38 vCPU-minutes."]}}